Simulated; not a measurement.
{"series": "The Σ55 (756)[11-2] symmetric tilt boundary in bcc crystals", "what_changes": "the crystal", "about": "These values are gathered from the members' own records, and the series may have further members that aren't given here. A pair of members is compared in the methods that have both. The methods disagree on it if two put it in opposite orders, each by more than any stated margin, and it's otherwise too close to tell if one is within that margin. Signs are counted likewise. A percentage is null where the mean size is within the margin. Agreement between methods doesn't show that they're right.", "quantities": [{"quantity": "the boundary's energy, in J/m²", "methods_and_checks": ["DFT at 0 K in the DFT code, on the lowest form that a search with potentials found, but for any that was set aside. r²SCAN relaxed it, and PBEsol and RPBE are single points, scaled to their own bulk volumes. The parted faces keep the boundary's repeat, with no larger reconstruction, and may keep part of the boundary. This sort missed its lab check, of clean boundaries in metals. The median of three of our higher-energy boundaries stood for a polycrystal. The energies were measured hot, and ours are at 0 K. Works of separation are unchecked."], "members": [{"member": "Mo", "r²SCAN": 2.116, "PBEsol": 2.056, "RPBE": 1.885}, {"member": "Nb", "note": "With all its atoms free, the cleaved cell's thin grains or its second boundary changed, and r²SCAN's work of separation was 3.81 J/m². So the half of it around that boundary was held, which can leave the work a few per cent high.", "r²SCAN": 1.237, "PBEsol": 1.321, "RPBE": 1.182}, {"member": "Ta", "r²SCAN": 1.468, "PBEsol": 1.492, "RPBE": 1.36}, {"member": "W", "r²SCAN": 2.746, "PBEsol": 2.616, "RPBE": 2.435}], "agreement": {"margin": 0.02, "all methods": {"on_each_member's_sign": {"agree": 4, "disagree": 0}, "on_each_pair's_order": {"agree": 6, "disagree": 0}}, "PBEsol against r²SCAN": {"on_each_member's_sign": {"agree": 4, "disagree": 0}, "on_each_pair's_order": {"agree": 6, "disagree": 0}, "mean_difference": -0.0205, "mean_absolute_difference_as_percent_of_the_mean_size": 3.9, "mean_absolute_difference_in_changes_between_members_as_percent_of_their_mean_size": 14.0}, "RPBE against r²SCAN": {"on_each_member's_sign": {"agree": 4, "disagree": 0}, "on_each_pair's_order": {"agree": 6, "disagree": 0}, "mean_difference": -0.176, "mean_absolute_difference_as_percent_of_the_mean_size": 9.3, "mean_absolute_difference_in_changes_between_members_as_percent_of_their_mean_size": 17.2}}}, {"quantity": "the work of separation, in J/m²", "methods_and_checks": ["DFT at 0 K in the DFT code, on the lowest form that a search with potentials found, but for any that was set aside. r²SCAN relaxed it, and PBEsol and RPBE are single points, scaled to their own bulk volumes. The parted faces keep the boundary's repeat, with no larger reconstruction, and may keep part of the boundary. This sort missed its lab check, of clean boundaries in metals. The median of three of our higher-energy boundaries stood for a polycrystal. The energies were measured hot, and ours are at 0 K. Works of separation are unchecked."], "members": [{"member": "Mo", "r²SCAN": 4.43, "PBEsol": 4.75, "RPBE": 3.82}, {"member": "Nb", "note": "With all its atoms free, the cleaved cell's thin grains or its second boundary changed, and r²SCAN's work of separation was 3.81 J/m². So the half of it around that boundary was held, which can leave the work a few per cent high.", "r²SCAN": 3.82, "PBEsol": 4.0, "RPBE": 3.26}, {"member": "Ta", "r²SCAN": 4.4, "PBEsol": 4.48, "RPBE": 3.75}, {"member": "W", "r²SCAN": 5.07, "PBEsol": 5.3, "RPBE": 4.41}], "agreement": {"margin": 0.04, "all methods": {"on_each_member's_sign": {"agree": 4, "disagree": 0}, "on_each_pair's_order": {"agree": 5, "disagree": 0, "too_close_to_tell": 1}}, "PBEsol against r²SCAN": {"on_each_member's_sign": {"agree": 4, "disagree": 0}, "on_each_pair's_order": {"agree": 5, "disagree": 0, "too_close_to_tell": 1}, "mean_difference": 0.203, "mean_absolute_difference_as_percent_of_the_mean_size": 4.6, "mean_absolute_difference_in_changes_between_members_as_percent_of_their_mean_size": 20.4}, "RPBE against r²SCAN": {"on_each_member's_sign": {"agree": 4, "disagree": 0}, "on_each_pair's_order": {"agree": 5, "disagree": 0, "too_close_to_tell": 1}, "mean_difference": -0.62, "mean_absolute_difference_as_percent_of_the_mean_size": 14.0, "mean_absolute_difference_in_changes_between_members_as_percent_of_their_mean_size": 9.0}}}, {"quantity": "the excess volume, in Å³/Å²", "methods_and_checks": ["DFT at 0 K in the DFT code, on the lowest form that a search with potentials found, but for any that was set aside. r²SCAN relaxed it, and PBEsol and RPBE are single points, scaled to their own bulk volumes. The parted faces keep the boundary's repeat, with no larger reconstruction, and may keep part of the boundary. This sort missed its lab check, of clean boundaries in metals. The median of three of our higher-energy boundaries stood for a polycrystal. The energies were measured hot, and ours are at 0 K. Works of separation are unchecked."], "members": [{"member": "Mo", "r²SCAN": 0.23}, {"member": "Nb", "note": "With all its atoms free, the cleaved cell's thin grains or its second boundary changed, and r²SCAN's work of separation was 3.81 J/m². So the half of it around that boundary was held, which can leave the work a few per cent high.", "r²SCAN": 0.11}, {"member": "Ta", "r²SCAN": 0.12}, {"member": "W", "r²SCAN": 0.31}]}]}